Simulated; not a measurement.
{"formula": "InTiSe2", "space_group": "R3m", "property": "electric field gradients and quadrupole couplings", "method": {"name": "r²SCAN", "program": "dft", "known_error": "In our tests on 74 crystals, 83 quadrupole couplings of various elements lay typically 10% from the measured ones, and within 25% four times in five, though small ones can be far off."}, "notes": ["The gradients are for atoms at rest. Vzz is the tensor's principal value of largest size. A coupling is the size of eQVzz/h, for the isotope's tabulated quadrupole moment Q (Stone, IAEA, INDC(NDS)-0833, 2021). A site's number counts its element's sites in the structure's order.", "Spin–orbit coupling is left out, which can move the gradients at and beside In. In our tests it moved some heavy elements' by next to nothing, and Bi's in Bi₂Se₃ by over half."], "caution": "Some of these results are doubtful; see the notes after them.", "values": {"sites": {"In": {"Vzz_1e21_V_per_m2": 11.0, "asymmetry": 0.0, "Vzz_axis": "along c", "isotope": "115In", "quadrupole_coupling_size_MHz": 205, "highest_NQR_line_MHz": 34.2}, "Ti": {"Vzz_1e21_V_per_m2": -2.0, "asymmetry": 0.0, "isotope": "49Ti", "quadrupole_coupling_size_MHz": 12.0, "highest_NQR_line_MHz": 2.56}, "Se1": {"Vzz_1e21_V_per_m2": 1.67, "asymmetry": 0.0}, "Se2": {"Vzz_1e21_V_per_m2": 2.94, "asymmetry": 0.0}}}, "structure": {"cell": {"a": 3.553, "c": 25.683}, "sites": [["In", "3a", 0, 0, 0], ["Ti", "3a", 0, 0, 0.1636], ["Se", "3a", 0, 0, 0.5567], ["Se", "3a", 0, 0, 0.7702]], "relaxed_in": "r²SCAN", "starting_structure": "a calculated one from the Alexandria database"}, "ground_state": {"method": "r²SCAN", "program": "dft", "energy_above_hull_meV_per_atom": 61, "magnetic_order": "none"}, "notes_on_the_results": {"notes": ["By Löwdin's projections, In's p orbital along the axis of Vzz holds 0.31 electrons, and the two across it 0.49 each on average. These counts move charge from anions to cations, so they compare only between sites with like neighbours, and to about 0.03 electron. In our tests an imbalance of under 0.2 electron followed the gradient poorly.", "At Ti, Se1 and Se2, a coarser mesh of k-points may change the gradient by up to a quarter, or by 0.04 × 10²¹ V/m² where it is small."]}, "run_times": {"this_property": ["r²SCAN single point with electric field gradients, 2 runs (4 atoms): 24 s (5,488 k-points) and 50 s (12,250 k-points) on 16 vCPUs (Intel Xeon).", "r²SCAN single point (4 atoms, 2,646 k-points): 49 s on 4 vCPUs (Intel Xeon).", "Together these used 23 vCPU-minutes."]}}